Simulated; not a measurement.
{"material": "C2/m CuAl(10-1) on I4/mcm TiSb₂(112)", "family": "joints between two conductors", "design": {"substrate": "TiSb2", "film": "CuAl", "fit": 1}, "method": "One abrupt interface between two stoichiometric slabs in vacuum, at 0 K, with the film strained to the substrate. Indices are on the axes of each space group's standard setting. Each crystal was relaxed beforehand in r²SCAN+rVV10 in VASP. The learned potential PET-MAD ranked its faces and endings, and with D3 chose the arrangement, and but for magnetic metals and some other magnets set the film's thinning and inner displacements and each slab's far face, which DFT holds as they are. r²SCAN+rVV10 in our DFT code (PAW, 480 eV, dipole correction) relaxed up to 6 Å on each side of the interface, and the same atoms of each slab alone, for up to three pairs of endings. The values are those of the pair with the highest work of separation less the cost of its two cuts, which is the potential's less what the bare slabs gain in DFT.", "check_against_measurements": {"summary": "The works were compared with published values for 30 pairs. The 6 pairs of solid elements, whose values rest on estimated surface energies, were 0.27 J/m² off (root mean square), but the 24 of a metal on a carbide, nitride or boride, mostly measured as liquid drops and then raised by 28% (the median by which the solid metals' calculated surface energies exceed their liquids' measured surface tensions), were 1.3 J/m² too high on average, and their differences hardly beat predicting none (1.15 against 1.26 J/m²). The work functions of 41 faces, nearly all of elements, were 0.31 eV off, and 0.11 eV too low on average. Works between other compounds, and the distance, are unchecked. About a fifth of the library was added after this comparison: most of its magnets, ordered alloys and semimetals, every crystal of over 24 atoms, and those with Pr, Nd or a noble gas.", "properties": {"work of separation": {"bar": "missed, with an error in a change of 1.18 J/m², against a bar of 0.45 and 1.44 for predicting no change", "least_change_taken_as_resolved": "1.45 J/m²"}, "contact potential": {"bar": "missed, with an error in a change of 0.41 eV, against a bar of 0.30 and 0.82 for predicting no change", "least_change_taken_as_resolved": "0.45 eV"}}}, "warnings": ["Nothing tests how far the two crystals would react in time, or whether this interface could be grown. Other faces, endings or oxygen contents can give very different values."], "caution": "Some of these results are doubtful; see the notes after them.", "substrate": {"formula": "TiSb2", "space_group": "I4/mcm", "lattice_lengths_A": [6.677, 6.677, 5.785], "face": "(112)", "cells_in_the_ending": 1, "outer_planes_before_relaxing": "Sb, Ti₂Sb₂ at 0.7 Å, Sb at 1.5 Å, Sb at 2.5 Å", "on_the_relaxed_bare_face": "each element's outermost atom lies at a depth of 0.0 Å for Sb and 0.9 Å for Ti", "bare_work_function_eV": 4.53}, "film": {"formula": "CuAl", "space_group": "C2/m", "lattice_lengths_A": [11.932, 4.062, 6.834], "face": "(10-1)", "cells_in_the_ending": 1, "outer_planes_before_relaxing": "CuAl, Al at 0.5 Å, Cu₃Al at 1.3 Å, Al at 2.1 Å", "on_the_relaxed_bare_face": "each element's outermost atom lies at a depth of 0.0 Å for Al and 0.2 Å for Cu", "note": "The lattice lengths are the unstrained crystal's, and the bare levels the strained film's.", "bare_work_function_eV": 4.5}, "fit": "4 cells of CuAl(10-1) on 3 of TiSb₂(112), with [101] along [1-10], in 156.9 Å² and 250 atoms; the film is strained by +2.2% and −3.6% in the plane and +0.7% along its normal", "values": {"work_of_separation_J_per_m2": 1.66, "shortest_distance_across_A": 2.54, "contact_potential_eV": -0.03}, "standard_errors": {"work_of_separation_J_per_m2": 0.03, "contact_potential_eV": 0.08, "shortest_distance_across_A": 0.05}, "definitions": {"work_of_separation_J_per_m2": "The energy to part the interface into two relaxed slabs, with the film still strained.", "shortest_distance_across_A": "The shortest distance between an atom of the substrate and one of the film.", "contact_potential_eV": "The film's work function less the substrate's, on the bare faces that join.", "standard_errors": "Rough allowances for tied endings, a field in a slab, charge in r²SCAN's bands or a semimetal's gap on the k-mesh. They aren't statistical, and leave out the method's own error."}, "search": ["the learned potential PET-MAD, with D3's dispersion, relaxed 96 placings of 9 pairs of endings, and has a work of separation of 1.98 J/m² for this one", "TiSb₂ ends, before relaxing and in one cell of its face, in Sb, Ti₂Sb₂ at 0.7 Å, Sb at 1.5 Å, Sb at 2.5 Å", "CuAl ends, before relaxing and in one cell of its face, in CuAl, Al at 0.5 Å, Cu₃Al at 1.3 Å, Al at 2.1 Å"], "other_endings": ["in the same DFT with CuAl ending in Al, CuAl at 0.9 Å, Al at 1.3 Å, Cu₃Al at 2.1 Å, which ranks 0.04 J/m² behind: contact potential −0.08 eV and work of separation 1.64 J/m², with a bare work function of 4.46 eV for CuAl and Cu–Sb nearest across (its joined cell's furthest atom, of Al, moved 1.05 Å; less sure, for a rearranged bare slab)", "in the same DFT with CuAl ending in Cu, Al at 0.3 Å, Cu₃Al at 1.1 Å, Al at 1.9 Å, which ranks 0.09 J/m² behind: contact potential −0.18 eV and work of separation 1.60 J/m², with a bare work function of 4.35 eV for CuAl and Cu–Sb nearest across (its joined cell's furthest atom, of Sb, moved 1.04 Å)", "another pair of endings ties with the first, in this ranking or in the potential's alone, so its values could have come first"], "bonding": "shortest distance across 2.54 Å (Al–Ti, the film's atom first); contacts within 1.17 times their covalent radii and 0.7 Å of both atoms' shortest: Al–Ti 7.0 per nm² at 2.54–3.22 Å, Cu–Sb 7.6 per nm² at 2.59–3.06 Å, Al–Sb 5.1 per nm² at 2.62–2.96 Å, Cu–Ti 3.8 per nm² at 3.03–3.34 Å", "structure": {"cell_A": [[0.0, 9.443, 0.0], [-16.611, 0.0, 0.0], [0.0, 0.0, 38.4]], "symbols": "Sb Ti Ti Sb Sb Sb Sb Ti Ti Sb Sb Sb Sb Ti Ti Sb Sb Sb Sb Ti Ti Sb Sb Sb Sb Ti Ti Sb Sb Sb Sb Ti Ti Sb Sb Sb Sb Ti Ti Sb Sb Sb Sb Ti Ti Sb Sb Sb Sb Ti Ti Sb Sb Sb Sb Ti Ti Sb Sb Sb Sb Ti Ti Sb Sb Sb Sb Ti Ti Sb Sb Sb Sb Ti Ti Sb Sb Sb Sb Ti Ti Sb Sb Sb Sb Ti Ti Sb Sb Sb Al Cu Al Cu Cu Al Cu Al Cu Al Al Cu Al Cu Cu Al Cu Al Cu Al Al Cu Al Cu Cu Al Cu Al Cu Al Al Cu Al Cu Cu Al Cu Al Cu Al Al Cu Al Cu Cu Al Cu Al Cu Al Al Cu Al Cu Cu Al Cu Al Cu Al Al Cu Al Cu Cu Al Cu Al Cu Al Al Cu Al Cu Cu Al Cu Al Cu Al Al Cu Al Cu Cu Al Cu Al Cu Al Al Cu Al Cu Cu Al Cu Al Cu Al Al Cu Al Cu Cu Al Cu Al Cu Al Al Cu Al Cu Cu Al Cu Al Cu Al Al Cu Al Cu Cu Al Cu Al Cu Al Al Cu Al Cu Cu Al Cu Al Cu Al Al Cu Al Cu Cu Al Cu Al Cu Al Al Cu Al Cu Cu Al Cu Al Cu Al", "substrate_atoms": 90, "positions_from_the_learned_potential_A": [[-7.78, 2.36, 6.54], [-6.78, 4.76, 7.46], [-6.78, 9.41, 7.46], [-9.62, 5.62, 7.18], [-9.63, 8.54, 7.18], [-10.68, 2.36, 7.91], [-6.78, 7.08, 9.03], [-10.82, 0.02, 9.8], [-10.82, 4.7, 9.8], [-8.07, 0.92, 9.8], [-8.07, 3.8, 9.79], [-9.28, 7.08, 10.5], [-10.85, 2.36, 11.5], [-9.31, 4.72, 12.25], [-9.31, -0.0, 12.25], [-6.55, 5.65, 12.25], [-6.55, 8.52, 12.25], [-7.75, 2.36, 13.02], [-9.34, 7.07, 13.94], [-7.77, 0.0, 14.73], [-7.74, 4.71, 14.75], [-10.55, 0.93, 14.67], [-10.54, 3.8, 14.72], [-6.27, 7.05, 15.55], [-7.84, 2.34, 16.57], [-6.29, 4.77, 17.41], [-6.38, 9.3, 17.31], [-9.05, 5.59, 17.16], [-9.12, 8.45, 17.04], [-10.49, 2.3, 17.96], [-2.25, 2.36, 6.54], [-1.24, 4.76, 7.46], [-1.25, 9.41, 7.46], [-4.08, 5.62, 7.18], [-4.09, 8.54, 7.18], [-5.15, 2.36, 7.91], [-1.24, 7.08, 9.03], [-5.28, 0.02, 9.8], [-5.29, 4.7, 9.8], [-2.53, 0.92, 9.8], [-2.53, 3.8, 9.79], [-3.74, 7.08, 10.5], [-5.31, 2.36, 11.5], [-3.78, 4.72, 12.25], [-3.78, -0.0, 12.25], [-1.01, 5.65, 12.25], [-1.01, 8.52, 12.25], [-2.25, 2.36, 12.95], [-3.83, 7.07, 13.98], [-2.25, 9.41, 14.66], [-2.22, 4.75, 14.7], [-5.03, 0.91, 14.81], [-5.01, 3.79, 14.86], [-0.7, 7.07, 15.6], [-2.24, 2.37, 16.18], [-0.81, 4.71, 17.18], [-0.81, 0.06, 17.04], [-3.53, 5.63, 17.18], [-3.56, 8.61, 17.18], [-5.26, 2.26, 18.22], [-13.32, 2.36, 6.54], [-12.32, 4.76, 7.46], [-12.32, 9.41, 7.46], [-15.16, 5.62, 7.18], [-15.17, 8.54, 7.18], [-16.22, 2.36, 7.91], [-12.32, 7.08, 9.03], [-16.36, 0.02, 9.8], [-16.36, 4.7, 9.8], [-13.6, 0.92, 9.8], [-13.61, 3.8, 9.79], [-14.82, 7.08, 10.5], [-16.38, 2.36, 11.5], [-14.85, 4.72, 12.25], [-14.85, -0.0, 12.25], [-12.08, 5.65, 12.25], [-12.08, 8.52, 12.25], [-13.31, 2.37, 13.0], [-14.87, 7.08, 14.03], [-13.32, 0.02, 14.68], [-13.31, 4.72, 14.72], [-16.06, 0.94, 14.72], [-16.06, 3.83, 14.76], [-11.83, 7.05, 15.45], [-13.29, 2.37, 16.51], [-11.72, 4.76, 17.17], [-11.77, 9.37, 17.04], [-14.49, 5.67, 17.43], [-14.54, 8.56, 17.21], [-15.73, 2.55, 18.06], [-10.46, 2.06, 31.86], [-10.46, 4.61, 31.62], [-10.46, 7.11, 31.19], [-8.38, 5.89, 30.77], [-8.38, 8.29, 30.54], [-8.38, 3.55, 30.94], [-8.38, 1.27, 30.49], [-6.3, 0.05, 29.87], [-6.31, 2.58, 29.46], [-6.3, 5.03, 29.24], [-8.38, 6.8, 28.51], [-8.38, 9.38, 28.29], [-8.38, 2.52, 28.06], [-6.31, 1.2, 27.34], [-6.31, 3.61, 27.16], [-6.3, 8.33, 27.26], [-6.31, 6.03, 27.01], [-8.38, 4.75, 26.38], [-8.38, 7.31, 26.1], [-8.38, 0.4, 25.9], [-6.31, 2.12, 25.1], [-10.46, 4.65, 24.89], [-10.46, 7.21, 24.61], [-8.39, 5.92, 23.91], [-8.38, 8.33, 23.75], [-8.38, 3.61, 23.78], [-8.37, 1.3, 23.62], [-6.29, 9.43, 22.84], [-6.3, 2.59, 22.69], [-6.31, 5.12, 22.46], [-8.38, 6.88, 21.63], [-8.42, 9.35, 21.42], [-8.39, 2.5, 21.22], [-6.3, 1.22, 20.49], [-6.3, 3.61, 20.33], [-6.29, 8.38, 20.16], [-6.3, 6.02, 20.24], [-8.35, 4.75, 19.67], [-8.3, 7.27, 19.24], [-8.31, 0.64, 19.12], [-14.61, 2.06, 31.86], [-14.61, 4.61, 31.62], [-14.61, 7.11, 31.19], [-12.53, 5.89, 30.77], [-12.54, 8.29, 30.54], [-12.53, 3.55, 30.94], [-12.53, 1.27, 30.49], [-10.46, 0.05, 29.87], [-10.46, 2.58, 29.46], [-10.46, 5.03, 29.24], [-12.53, 6.8, 28.51], [-12.54, 9.38, 28.29], [-12.54, 2.52, 28.06], [-10.46, 1.2, 27.34], [-10.46, 3.61, 27.16], [-10.46, 8.33, 27.26], [-10.46, 6.03, 27.01], [-12.54, 4.75, 26.38], [-12.54, 7.31, 26.1], [-12.53, 0.4, 25.9], [-10.46, 2.12, 25.1], [-14.61, 4.65, 24.89], [-14.61, 7.21, 24.61], [-12.53, 5.94, 23.91], [-12.51, 8.34, 23.81], [-12.52, 3.64, 23.8], [-12.51, 1.32, 23.67], [-10.45, 9.43, 22.91], [-10.45, 2.6, 22.68], [-10.46, 5.12, 22.41], [-12.46, 6.9, 21.61], [-12.52, 9.38, 21.54], [-12.55, 2.5, 21.26], [-10.46, 1.19, 20.53], [-10.5, 3.61, 20.29], [-10.6, 8.39, 19.8], [-10.5, 6.04, 20.14], [-12.64, 4.77, 19.73], [-12.67, 7.26, 19.07], [-12.83, 0.59, 19.23], [-2.15, 2.06, 31.86], [-2.15, 4.61, 31.62], [-2.15, 7.11, 31.19], [-0.08, 5.89, 30.77], [-0.08, 8.29, 30.54], [-0.08, 3.55, 30.94], [-0.08, 1.27, 30.49], [-14.61, 0.05, 29.87], [-14.61, 2.58, 29.46], [-14.61, 5.03, 29.24], [-0.08, 6.8, 28.51], [-0.08, 9.38, 28.29], [-0.08, 2.52, 28.06], [-14.61, 1.2, 27.34], [-14.61, 3.61, 27.16], [-14.61, 8.33, 27.26], [-14.61, 6.03, 27.01], [-0.08, 4.75, 26.38], [-0.08, 7.31, 26.1], [-0.08, 0.4, 25.9], [-14.61, 2.12, 25.1], [-2.15, 4.65, 24.89], [-2.15, 7.21, 24.61], [-0.08, 5.94, 23.92], [-0.08, 8.34, 23.86], [-0.07, 3.65, 23.84], [-0.1, 1.34, 23.72], [-14.59, 0.04, 23.1], [-14.61, 2.64, 22.78], [-14.62, 5.19, 22.49], [-0.16, 6.94, 21.65], [-0.01, 9.39, 21.68], [-0.09, 2.52, 21.36], [-14.64, 1.23, 20.74], [-14.65, 3.61, 20.5], [-14.62, 8.34, 20.49], [-14.65, 6.05, 20.28], [-0.07, 4.78, 19.8], [-0.11, 7.29, 19.14], [-0.01, 0.41, 19.41], [-6.31, 2.06, 31.86], [-6.31, 4.61, 31.62], [-6.31, 7.11, 31.19], [-4.23, 5.89, 30.77], [-4.23, 8.29, 30.54], [-4.23, 3.55, 30.94], [-4.23, 1.27, 30.49], [-2.15, 0.05, 29.87], [-2.15, 2.58, 29.46], [-2.15, 5.03, 29.24], [-4.23, 6.8, 28.51], [-4.23, 9.38, 28.29], [-4.23, 2.52, 28.06], [-2.15, 1.2, 27.34], [-2.16, 3.61, 27.16], [-2.15, 8.33, 27.26], [-2.15, 6.03, 27.01], [-4.23, 4.75, 26.38], [-4.23, 7.31, 26.1], [-4.23, 0.4, 25.9], [-2.15, 2.12, 25.1], [-6.31, 4.65, 24.89], [-6.31, 7.21, 24.61], [-4.23, 5.93, 23.93], [-4.25, 8.34, 23.78], [-4.25, 3.63, 23.78], [-4.24, 1.3, 23.63], [-2.18, 9.41, 23.03], [-2.17, 2.68, 22.8], [-2.15, 5.17, 22.44], [-4.25, 6.9, 21.67], [-4.2, 9.34, 21.35], [-4.2, 2.43, 21.2], [-2.07, 1.13, 20.91], [-2.14, 3.6, 20.43], [-2.25, 8.49, 19.76], [-2.15, 6.08, 20.15], [-4.23, 4.74, 19.71], [-4.34, 7.24, 19.26], [-2.54, 1.85, 18.73]], "relaxed_positions_A": [[-7.78, 2.36, 6.54], [-6.78, 4.76, 7.46], [-6.78, 9.41, 7.46], [-9.62, 5.62, 7.18], [-9.63, 8.54, 7.18], [-10.68, 2.36, 7.91], [-6.78, 7.08, 9.03], [-10.82, 0.02, 9.8], [-10.82, 4.7, 9.8], [-8.07, 0.92, 9.8], [-8.07, 3.8, 9.79], [-9.28, 7.08, 10.5], [-10.85, 2.36, 11.5], [-9.31, 4.72, 12.25], [-9.31, 0.0, 12.25], [-6.55, 5.65, 12.25], [-6.55, 8.52, 12.25], [-7.75, 2.37, 13.02], [-9.35, 7.08, 13.95], [-7.81, 0.0, 14.71], [-7.77, 4.72, 14.72], [-10.57, 0.94, 14.65], [-10.56, 3.81, 14.69], [-6.28, 7.04, 15.54], [-7.89, 2.33, 16.57], [-6.33, 4.77, 17.41], [-6.41, 9.3, 17.26], [-9.06, 5.56, 17.18], [-9.13, 8.48, 17.06], [-10.54, 2.33, 17.97], [-2.25, 2.36, 6.54], [-1.24, 4.76, 7.46], [-1.25, 9.41, 7.46], [-4.08, 5.62, 7.18], [-4.09, 8.54, 7.18], [-5.15, 2.36, 7.91], [-1.24, 7.08, 9.03], [-5.28, 0.02, 9.8], [-5.29, 4.7, 9.8], [-2.53, 0.92, 9.8], [-2.53, 3.8, 9.79], [-3.74, 7.08, 10.5], [-5.31, 2.36, 11.5], [-3.78, 4.72, 12.25], [-3.78, 0.0, 12.25], [-1.01, 5.65, 12.25], [-1.01, 8.52, 12.25], [-2.25, 2.37, 12.95], [-3.85, 7.08, 13.98], [-2.29, 9.44, 14.68], [-2.27, 4.74, 14.69], [-5.06, 0.92, 14.77], [-5.05, 3.8, 14.83], [-0.76, 7.09, 15.56], [-2.26, 2.39, 16.22], [-0.86, 4.75, 17.13], [-0.85, 0.05, 17.06], [-3.57, 5.62, 17.19], [-3.58, 8.63, 17.22], [-5.28, 2.24, 18.2], [-13.32, 2.36, 6.54], [-12.32, 4.76, 7.46], [-12.32, 9.41, 7.46], [-15.16, 5.62, 7.18], [-15.17, 8.54, 7.18], [-16.22, 2.36, 7.91], [-12.32, 7.08, 9.03], [-16.36, 0.02, 9.8], [-16.36, 4.7, 9.8], [-13.6, 0.92, 9.8], [-13.61, 3.8, 9.79], [-14.82, 7.08, 10.5], [-16.38, 2.36, 11.5], [-14.85, 4.72, 12.25], [-14.85, 0.0, 12.25], [-12.08, 5.65, 12.25], [-12.08, 8.52, 12.25], [-13.31, 2.38, 12.99], [-14.9, 7.1, 14.02], [-13.34, 0.03, 14.67], [-13.34, 4.74, 14.7], [-16.09, 0.95, 14.69], [-16.08, 3.84, 14.73], [-11.85, 7.08, 15.45], [-13.32, 2.41, 16.54], [-11.74, 4.82, 17.13], [-11.79, 9.37, 17.05], [-14.51, 5.7, 17.43], [-14.57, 8.6, 17.18], [-15.86, 2.54, 17.92], [-10.47, 2.01, 31.91], [-10.47, 4.57, 31.67], [-10.47, 7.06, 31.24], [-8.39, 5.85, 30.82], [-8.39, 8.24, 30.59], [-8.39, 3.51, 30.99], [-8.39, 1.23, 30.55], [-6.31, 0.01, 29.93], [-6.31, 2.54, 29.52], [-6.31, 4.98, 29.29], [-8.39, 6.75, 28.57], [-8.39, 9.33, 28.34], [-8.39, 2.48, 28.12], [-6.31, 1.15, 27.39], [-6.32, 3.56, 27.22], [-6.31, 8.29, 27.32], [-6.31, 5.99, 27.06], [-8.39, 4.7, 26.44], [-8.39, 7.27, 26.16], [-8.39, 0.35, 25.95], [-6.31, 2.07, 25.15], [-10.47, 4.6, 24.95], [-10.47, 7.17, 24.67], [-8.4, 5.9, 23.91], [-8.38, 8.3, 23.78], [-8.39, 3.58, 23.82], [-8.38, 1.26, 23.66], [-6.3, 9.42, 22.86], [-6.3, 2.57, 22.72], [-6.32, 5.1, 22.48], [-8.39, 6.85, 21.63], [-8.43, 9.32, 21.44], [-8.39, 2.48, 21.25], [-6.3, 1.21, 20.52], [-6.31, 3.59, 20.35], [-6.28, 8.36, 20.18], [-6.29, 6.0, 20.22], [-8.36, 4.74, 19.68], [-8.31, 7.27, 19.24], [-8.29, 0.65, 19.14], [-14.62, 2.01, 31.91], [-14.62, 4.57, 31.67], [-14.62, 7.06, 31.24], [-12.54, 5.85, 30.82], [-12.54, 8.24, 30.59], [-12.54, 3.51, 30.99], [-12.54, 1.23, 30.55], [-10.46, 0.01, 29.93], [-10.47, 2.54, 29.52], [-10.46, 4.98, 29.29], [-12.54, 6.75, 28.57], [-12.54, 9.33, 28.34], [-12.54, 2.48, 28.12], [-10.47, 1.15, 27.39], [-10.47, 3.56, 27.22], [-10.46, 8.29, 27.32], [-10.47, 5.99, 27.06], [-12.54, 4.7, 26.44], [-12.54, 7.27, 26.16], [-12.54, 0.35, 25.95], [-10.47, 2.07, 25.15], [-14.62, 4.6, 24.95], [-14.62, 7.17, 24.67], [-12.54, 5.91, 23.92], [-12.52, 8.31, 23.85], [-12.53, 3.6, 23.84], [-12.51, 1.29, 23.72], [-10.46, 9.41, 22.93], [-10.46, 2.57, 22.72], [-10.47, 5.1, 22.45], [-12.48, 6.87, 21.61], [-12.52, 9.35, 21.58], [-12.56, 2.49, 21.3], [-10.48, 1.18, 20.53], [-10.49, 3.61, 20.35], [-10.61, 8.36, 19.84], [-10.52, 6.02, 20.15], [-12.66, 4.72, 19.67], [-12.66, 7.23, 19.02], [-12.86, 0.56, 19.27], [-2.16, 2.01, 31.91], [-2.16, 4.57, 31.67], [-2.16, 7.06, 31.24], [-0.08, 5.85, 30.82], [-0.08, 8.24, 30.59], [-0.08, 3.51, 30.99], [-0.08, 1.23, 30.55], [-14.62, 0.01, 29.93], [-14.62, 2.54, 29.52], [-14.62, 4.98, 29.29], [-0.08, 6.75, 28.57], [-0.08, 9.33, 28.34], [-0.08, 2.48, 28.12], [-14.62, 1.15, 27.39], [-14.62, 3.56, 27.22], [-14.62, 8.29, 27.32], [-14.62, 5.99, 27.06], [-0.08, 4.7, 26.44], [-0.08, 7.27, 26.16], [-0.08, 0.35, 25.95], [-14.62, 2.07, 25.15], [-2.16, 4.6, 24.95], [-2.16, 7.17, 24.67], [-0.08, 5.91, 23.95], [-0.09, 8.31, 23.9], [-0.08, 3.62, 23.88], [-0.11, 1.3, 23.76], [-14.6, 0.01, 23.13], [-14.62, 2.61, 22.83], [-14.62, 5.16, 22.53], [-0.14, 6.9, 21.68], [-0.04, 9.36, 21.71], [-0.09, 2.51, 21.37], [-14.63, 1.2, 20.79], [-14.65, 3.59, 20.52], [-14.62, 8.3, 20.5], [-14.65, 6.01, 20.28], [-0.07, 4.73, 19.74], [-0.1, 7.27, 19.18], [0.06, 0.4, 19.43], [-6.31, 2.01, 31.91], [-6.31, 4.57, 31.67], [-6.31, 7.06, 31.24], [-4.24, 5.85, 30.82], [-4.24, 8.24, 30.59], [-4.24, 3.51, 30.99], [-4.24, 1.23, 30.55], [-2.16, 0.01, 29.93], [-2.16, 2.54, 29.52], [-2.16, 4.98, 29.29], [-4.24, 6.75, 28.57], [-4.24, 9.33, 28.34], [-4.24, 2.48, 28.12], [-2.16, 1.15, 27.39], [-2.16, 3.56, 27.22], [-2.16, 8.29, 27.32], [-2.16, 5.99, 27.06], [-4.24, 4.7, 26.44], [-4.24, 7.27, 26.16], [-4.24, 0.35, 25.95], [-2.16, 2.07, 25.15], [-6.31, 4.6, 24.95], [-6.31, 7.17, 24.67], [-4.23, 5.9, 23.94], [-4.25, 8.31, 23.81], [-4.26, 3.6, 23.82], [-4.24, 1.27, 23.68], [-2.18, 9.39, 23.05], [-2.17, 2.65, 22.84], [-2.15, 5.14, 22.48], [-4.25, 6.87, 21.68], [-4.21, 9.32, 21.39], [-4.2, 2.39, 21.23], [-2.06, 1.12, 20.92], [-2.15, 3.59, 20.47], [-2.2, 8.47, 19.8], [-2.13, 6.05, 20.17], [-4.22, 4.73, 19.72], [-4.3, 7.24, 19.28], [-2.58, 1.84, 18.76]], "largest_force_eV_per_A": 0.06}, "notes_on_the_results": {"warnings": ["The joined cell has rearranged, moving an atom of Al in CuAl by 2.3 Å, and another search could end elsewhere.", "The crystals have begun to react or mix, and the values include that. These atoms have lost at least half of their shortest bonds to their own crystal, and are bonded to the other: 1 Al of CuAl (from Cu to Sb)."]}, "run_times": ["structure search with the learned potential PET-MAD and D3 (250 atoms): 1,178 s on 16 vCPUs (AMD EPYC).", "r²SCAN+rVV10 relaxation of a slab in our DFT code, 7 runs (90 to 250 atoms): 96 to 1,463 s each on 16 vCPUs (AMD EPYC, Intel Xeon).", "r²SCAN+rVV10 single point of a slab in our DFT code, 5 runs (90 to 250 atoms): 94 to 703 s each on 16 vCPUs (AMD EPYC, Intel Xeon).", "r²SCAN+rVV10 single point of a slab in our DFT code, 2 runs (250 atoms): 382 to 399 s each on 60 vCPUs (Intel Xeon)."]}